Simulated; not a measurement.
{"formula": "BiCrTeO6", "space_group": "P-31c", "property": "phonon spectrum", "method": {"name": "harmonic phonons by finite displacements in r²SCAN+U", "program": "The DFT code for the forces and phonopy 4.13 for the interpolation, with our own scripts for the force constants and sums", "known_error": "In our tests of r²SCAN on magnetic insulators, mostly with a U, the highest optical frequency at Γ, without any longitudinal shift, was typically 1% from the measured one and at worst 35% (17 crystals), and the entropy, which lacks the spins' part, up to 22% too low (4)."}, "notes": ["The force constants are from frozen waves at 6 distinct wavevectors, on a superlattice that is at least 10 Å across. One 10.5 Å across wasn't run, since it might have passed our limits on one calculation's memory, time or number of runs.", "Its magnetic state has less symmetry than its space group, as has any distortion that comes with it, which can split modes, and where it makes two kinds of one named point, the softer is listed.", "The LO–TO splitting is from Born charges and ε∞ found by perturbation theory with PBEsol+U, on the crystal as relaxed in PBEsol+U, with a U of 2.8 eV on Cr, so the longitudinal modes and the highest frequency are less sure than the rest.", "The sums over the modes are given whether or not the crystal survives to each temperature, and leave out anharmonicity, thermal expansion and the spins' part.", "An instability between the calculated wavevectors could be missed, as could a weak one to a uniform strain.", "The Debye temperature is that of a Debye spectrum with the same mean frequency, and can lie far from the usual one, which rests on the sound waves.", "The dispersion's lines are in the reciprocal axes of the conventional cell, and run from Γ up to the wave that doubles the primitive cell. A point with * is interpolated, which is least sure for the lowest branches, and can make a real mode imaginary. At ζ = 0 the longitudinal modes have their shift for that direction. The moments make some equivalent directions unlike. Each line is only one of those, and its indices don't say which.", "The vibrations are calculated without spin–orbit coupling, which can shift them with such heavy atoms.", "The remaining notes are on the crystal's structure and ground state.", "In our tests on oxides, the gap in r²SCAN with a U missed measured ones by 0.5 eV on average, and was about as often too wide as too narrow.", "With spin–orbit coupling a gap in r²SCAN+U is usually too narrow, so it needn't be nearer the real one than the gap without.", "r²SCAN+U can choose the wrong magnetic order, or give one to a crystal that really has none."], "caution": "The crystal's structure or ground state is in some doubt; see the notes after the results.", "structure": {"cell": {"a": 5.179, "c": 9.972}, "sites": [["Bi", "2b", 0, 0, 0], ["Cr", "2c", "1/3", "2/3", 0.25], ["Te", "2d", "2/3", "1/3", 0.25], ["O", "12i", 0.008, 0.3732, 0.6426]], "relaxed_in": "r²SCAN+U (U = 1 eV on Cr)", "starting_structure": "a calculated one from the Materials Project"}, "values": {"has_imaginary_modes": false, "highest_frequency_cm-1": 713, "optical_frequencies_at_gamma_cm-1": [77, 77, 101, 101, 106, 106, 108, 132, 148, 202, 207, 207, 212, 224, 239, 240, 302, 306, 317, 318, 333, 333, 347, 364, 364, 373, 374, 441, 441, 478, 478, 490, 491, 505, 506, 507, 534, 534, 548, 580, 584, 588, 591, 591, 623, 623, 667, 667, 680, 689, 712], "frequencies_at_zone_boundary_cm-1": {"M": [47, 71, 76, 77, 88, 88, 93, 100, 120, 133, 139, 160, 192, 195, 229, 231, 240, 248, 275, 279, 287, 290, 302, 302, 304, 318, 365, 368, 374, 376, 466, 473, 477, 491, 493, 500, 503, 508, 518, 535, 542, 552, 578, 606, 607, 611, 622, 627, 627, 628, 678, 685, 696, 699], "A": [51, 51, 51, 51, 81, 81, 106, 106, 106, 106, 160, 160, 216, 216, 223, 223, 223, 223, 269, 269, 326, 326, 326, 326, 336, 336, 369, 369, 370, 370, 460, 460, 460, 460, 499, 499, 500, 500, 551, 551, 554, 554, 554, 554, 586, 586, 652, 652, 653, 653, 684, 684, 709, 709], "L": [75, 75, 79, 79, 82, 82, 95, 95, 129, 129, 146, 146, 195, 195, 226, 226, 252, 252, 286, 286, 288, 288, 294, 294, 311, 311, 371, 371, 373, 373, 479, 479, 483, 483, 492, 492, 498, 498, 526, 526, 566, 566, 581, 581, 594, 594, 611, 611, 652, 652, 681, 681, 695, 695]}, "dispersion_cm-1": {"(ζ, 0, 0)": {"ζ = 0": [0, 0, 0, 77, 78, 101, 101, 106, 108, 132, 140, 148, 202, 207, 208, 212, 224, 239, 239, 302, 306, 317, 325, 333, 333, 347, 364, 367, 373, 374, 441, 472, 478, 478, 491, 505, 506, 507, 523, 534, 548, 580, 581, 584, 588, 591, 591, 623, 667, 667, 680, 684, 689, 712], "ζ = 1/4*": [42, 59, 70, 80, 94, 101, 103, 108, 114, 121, 149, 152, 180, 192, 217, 218, 227, 240, 260, 288, 296, 318, 320, 323, 327, 339, 355, 364, 367, 374, 459, 468, 475, 485, 488, 503, 507, 516, 522, 523, 555, 562, 571, 588, 592, 599, 607, 620, 654, 657, 680, 686, 695, 704], "ζ = 1/2": [47, 71, 76, 77, 88, 88, 93, 100, 120, 133, 139, 160, 192, 195, 229, 231, 240, 248, 275, 279, 287, 290, 302, 302, 304, 318, 365, 368, 374, 376, 466, 473, 477, 491, 493, 500, 503, 508, 518, 535, 542, 552, 578, 606, 607, 611, 622, 627, 627, 628, 678, 685, 696, 699]}, "(ζ, ζ, 0)": {"ζ = 0": [0, 0, 0, 77, 78, 101, 101, 106, 108, 132, 140, 148, 202, 207, 208, 212, 224, 239, 239, 302, 306, 317, 325, 333, 333, 347, 364, 367, 373, 374, 441, 472, 478, 478, 491, 505, 506, 507, 523, 534, 548, 580, 581, 584, 588, 591, 591, 623, 667, 667, 680, 684, 689, 712], "ζ = 1/3*": [74, 74, 79, 82, 85, 85, 114, 114, 143, 143, 148, 148, 190, 190, 203, 203, 252, 252, 264, 265, 294, 294, 305, 326, 327, 331, 344, 344, 373, 384, 472, 472, 483, 487, 489, 490, 490, 512, 528, 529, 559, 572, 572, 583, 589, 589, 618, 618, 651, 651, 684, 684, 689, 696], "ζ = 1/2": [47, 71, 76, 77, 88, 88, 93, 100, 120, 133, 139, 160, 192, 195, 229, 231, 240, 248, 275, 279, 287, 290, 302, 302, 304, 318, 365, 368, 374, 376, 466, 473, 477, 491, 493, 500, 503, 508, 518, 535, 542, 552, 578, 606, 607, 611, 622, 627, 627, 628, 678, 685, 696, 699]}, "(0, 0, ζ)": {"ζ = 0": [0, 0, 0, 77, 77, 101, 101, 106, 106, 132, 148, 151, 207, 207, 212, 218, 239, 239, 258, 302, 306, 317, 318, 333, 333, 347, 364, 364, 373, 374, 441, 441, 478, 478, 490, 491, 505, 506, 534, 534, 548, 553, 584, 588, 591, 591, 623, 623, 667, 667, 680, 687, 689, 712], "ζ = 1/4*": [27, 27, 43, 69, 69, 103, 103, 107, 107, 112, 155, 158, 212, 212, 213, 218, 235, 235, 261, 284, 320, 320, 322, 331, 331, 344, 366, 366, 372, 373, 447, 447, 472, 472, 494, 494, 503, 504, 539, 539, 548, 552, 575, 576, 585, 588, 636, 636, 663, 663, 681, 685, 698, 713], "ζ = 1/2": [51, 51, 51, 51, 81, 81, 106, 106, 106, 106, 160, 160, 216, 216, 223, 223, 223, 223, 269, 269, 326, 326, 326, 326, 336, 336, 369, 369, 370, 370, 460, 460, 460, 460, 499, 499, 500, 500, 551, 551, 554, 554, 554, 554, 586, 586, 652, 652, 653, 653, 684, 684, 709, 709]}}, "density_of_states": {"bin_width_cm-1": 40, "percent_of_modes": [0, 7, 9, 6, 4, 5, 5, 8, 6, 5, 0, 5, 10, 6, 7, 6, 3, 7]}, "mean_frequency_cm-1": 373, "mean_frequency_by_element_cm-1": {"Bi": 92, "Cr": 325, "Te": 254, "O": 447}, "debye_temperature_of_the_mean_frequency_K": 715, "widest_gap_cm-1": 53, "branch_groups": [{"branches": 30, "range_cm-1": [0, 388], "kinetic_energy_percent": {"O": 49, "Bi": 20, "Te": 17, "Cr": 15}}, {"branches": 24, "range_cm-1": [441, 713], "kinetic_energy_percent": {"O": 89}}], "zero_point_energy_meV_per_atom": 69.3, "vibrational_free_energy_meV_per_atom": {"50 K": 69, "100 K": 67, "200 K": 58, "298 K": 42, "600 K": -43, "1000 K": -211}, "vibrational_entropy_J_per_K_mol_atoms": {"50 K": 1.6, "100 K": 5.1, "200 K": 12.5, "298 K": 19.2, "600 K": 33.9, "1000 K": 46.0}, "isochoric_heat_capacity_J_per_K_mol_atoms": {"50 K": 3.2, "100 K": 7.4, "200 K": 14.4, "298 K": 18.6, "600 K": 23.0, "1000 K": 24.2}, "isochoric_specific_heat_at_298_K_J_per_g_K": 0.346, "mean_on_site_force_constant_N_per_m": {"Bi": 136, "Cr": 386, "Te": 709, "O": 217}, "rms_displacement_along_one_axis_at_298_K_Å": {"Bi": 0.076, "Cr": 0.062, "Te": 0.057, "O": 0.082}, "rms_displacement_along_one_axis_at_0_K_Å": {"Bi": 0.032, "Cr": 0.037, "Te": 0.028, "O": 0.055}, "rms_displacement_by_axis_at_298_K_Å": {"Bi": {"c": 0.073, "perpendicular to c": 0.077}, "Cr": {"c": 0.072, "perpendicular to c": 0.057}, "Te": {"c": 0.064, "perpendicular to c": 0.053}, "O": {"c": 0.087, "perpendicular to c": 0.079}}}, "ground_state": {"method": "r²SCAN+U", "program": "dft", "energy_above_hull_meV_per_atom": 0, "magnetic_order": "antiferromagnetic"}, "notes_on_the_results": {"notes": ["The optical frequencies at Γ are without the shift of the longitudinal modes, which takes none above the highest.", "The zone's boundary is listed only where a wave doubles the cell. The softest mode there has 58% of its kinetic energy on Bi, 21% on Te and 15% on O, and moves the atoms mostly perpendicular to c.", "The forces are those of its calculated antiferromagnetic order at 0 K.", "The remaining notes are on the crystal's structure and ground state.", "The ground state's band edges weren't searched for again with spin–orbit coupling, so its gap with that may be too wide."]}, "run_times": {"this_property": ["r²SCAN+U single point, 134 runs (spin-polarised): from 19 s (36 atoms, 32 k-points) to 2.0 min (72 atoms, 16 k-points) on 16 vCPUs (AMD EPYC), summing to 2.0 h.", "PBEsol+U single point (36 atoms, 24 k-points, spin-polarised): 26 s on 4 vCPUs (AMD EPYC).", "PBEsol+U single point (36 atoms, 90 k-points, spin-polarised): 28 s on 16 vCPUs (AMD EPYC).", "PBEsol+U relaxation (36 atoms, 24 k-points, spin-polarised, 6 steps): 21 s on 16 vCPUs (AMD EPYC).", "PBEsol+U single point with band energies, 3 runs (36 atoms, 90 k-points, spin-polarised): from 30 s (bands at 20 k-points) to 69 s (bands at 75 k-points) on 16 vCPUs (AMD EPYC), summing to 2.4 min.", "PBEsol+U DFPT permittivity and Born charges with their ground state (36 atoms, 45 k-points, further k-points of its own for the field's response, spin-polarised): 3.4 min on 16 vCPUs (AMD EPYC).", "phonopy, phonon spectrum and thermal properties from given force constants (18 atoms): 9 s on 4 vCPUs (AMD EPYC).", "phonopy, phonon density of states from given force constants (18 atoms): 5 s on 4 vCPUs (AMD EPYC).", "phonopy, phonon dispersion from given force constants (18 atoms): 2 s on 4 vCPUs (AMD EPYC).", "Together these used 34 vCPU-hours."]}}